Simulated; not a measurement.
{"formula": "Hf3Ga3Al", "space_group": "Cmcm", "property": "plasma frequency and Fermi velocity", "method": {"name": "r²SCAN", "program": "The DFT code and BoltzTraP2 26.3.1", "known_error": "In our tests on 28 metals, its plasma frequencies missed the measured ones by 13% in the median and were mostly too high, most of all in the magnets Fe and FeSn, at 1.7 and 2.6 times the measured."}, "notes": ["BoltzTraP2 interpolated the bands from 2680 irreducible k-points. The sums over the Fermi surface are at 300 K, without spin–orbit coupling. The plasma frequency is Drude's, unscreened. All electrons are taken to have one mean free path λ, which isn't calculated. Correlations that make electrons heavier are left out."], "values": {"plasma_frequency_eV": 3.59, "rms_fermi_velocity_1e5_m_per_s": 4.46, "resistivity_times_mean_free_path_1e-16_ohm_m2": 17.7, "lowest_plasma_frequency_eV": 3.42, "highest_plasma_frequency_eV": 3.67, "resistivity_times_mean_free_path_along_best_axis_1e-16_ohm_m2": 16.4, "resistivity_times_mean_free_path_along_worst_axis_1e-16_ohm_m2": 19.0}, "structure": {"cell": {"a": 3.889, "b": 9.935, "c": 13}, "sites": [["Hf", "4c", 0, 0.0152, 0.25], ["Hf", "8f", 0, 0.299, 0.1001], ["Ga", "4c", 0, 0.7447, 0.25], ["Ga", "8f", 0, 0.4101, 0.6038], ["Al", "4a", 0, 0, 0]], "relaxed_in": "r²SCAN", "starting_structure": "a calculated one from the Alexandria database"}, "ground_state": {"method": "r²SCAN", "program": "dft", "energy_above_hull_meV_per_atom": 22, "magnetic_order": "none"}, "notes_on_the_results": {"notes": ["The plasma frequency is 3.67 eV along a, 3.67 along c and 3.42 along b, with a root mean square of 3.59. On their own k-mesh, these sums have 0.44 states per eV and atom at the Fermi level.", "The resistivity times λ is 16.4 × 10⁻¹⁶ Ω m² along a, 18.0 along c and 19.0 along b, with a harmonic mean of 17.7."]}, "run_times": {"this_property": ["r²SCAN single point with band energies, 10 runs (14 atoms, 160 k-points): from 15 s (bands at 176 k-points) to 74 s (bands at 1,340 k-points) on 16 vCPUs, summing to 6.2 min.", "BoltzTraP2, band interpolation and Boltzmann transport, 5 runs (14 atoms, 8 bands): from 4 s (60 irreducible k-points) to 69 s (2,680 irreducible k-points) on 4 vCPUs (AMD EPYC), summing to 97 s.", "Together these used 1.8 vCPU-hours."]}}